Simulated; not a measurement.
{"film": "amorphous Ga₂O₃", "defect": "one added H", "method": "Plane-wave PAW DFT in VASP 6.6.1, with the potentials In_d, Ga_d_GW, Zn, O and H, at 450 eV, in a periodic amorphous cell of about 72 metal atoms, made self-consistent at the one k-point (¼, ¼, ¼). Each run begins with a rough one in PBEsol, which in a charged cell gives a BRMIX warning, as it starts from neutral atoms. Every run is a single point at a structure that r²SCAN relaxed in our DFT code, in a cell that a learned potential had quenched. A defect's structure is a minimum from a search about one site. It needn't be the lowest there, nor its charge the stable one. The cell has one defect for about 100 O, and a uniform background cancels any charge. Its O are matched to the perfect film's by the least movement, which also names any vacant site, and a distance from the defect is from the nearest of that site and its H. The O K edge is the absorption of X-rays by one O's 1s electron, in the dipole approximation, as the mean of three polarisations. The cell is made self-consistent, without spin, with a whole 1s electron or half of one taken from that O and from the cell, in the meta-GGA r²SCAN or LAK. With that density held, the empty levels are found at four special k-points. A line's energy is its level, plus the cost in total energy of the whole hole in the same functional, plus one constant for each method, which puts crystalline ZnO's highest peak at 537.6 eV, the median of seven published spectra, which span 1.1 eV. Lines are Gaussians, 1 eV wide at half height, and there are no vibrations or excitations of a second electron. Everything is for 528 to 548 eV. The edge is where the cross-section first reaches 0.25 Mb, the mean energy is weighted by it, and a peak is a maximum that stands out by 3% of the highest. An initial-state shift is the depth of r²SCAN's 1s level with no hole, less the mean in the perfect cell. For that, the levels of the half of the atoms that lie furthest from the defect are aligned with the perfect cell's. The O is the hydroxyl's, or at a vacancy the one within 4 Å whose level the vacancy changes most, up or down. It's compared with the O at the same site of the perfect film. A film's spectrum would be the mean over all its O. The initial-state shifts aren't corrected for the charged defect's periodic images or background. In, Ga and Zn count as bonded to O within 2.65, 2.35 and 2.5 Å, and to H within 2.45, 2.2 and 2.25, and H to O within 1.3.", "film's_making": "The film is modelled by 8 cubic, periodic and stoichiometric cells of 180 atoms, with no surface and no hydrogen of their own. A learned potential cooled each from a melt, at 10 K/ps from 1,900 to 700 K, at no pressure. r²SCAN relaxed the cells to zero pressure, though a cube keeps a shear stress of about 1 GPa, and aged them: it put a vacancy (neutral, and +2) or a proton at each O, or a hydride beside each metal atom, relaxed, undid that and relaxed again, and kept any form that was over 0.04 eV lower with no O–O or metal–metal bond. A wider search can still find lower ones. A sputtered or ALD film isn't made so, and its structure may differ.", "known_errors": "At three sites in r²SCAN with a whole hole, a 3×3×3 mesh in place of the four k-points changed the cross-section by 1% on average, and moved the edge and peaks by at most 0.1 eV, though a faint peak can come or go. No larger cell was tried, and no second code has repeated a spectrum.", "lab_check": "Six measured peaks of crystalline β-Ga₂O₃, In₂O₃ and Mg(OH)₂ were compared with our nearest ones. On the scale that we had fixed beforehand, from the highest peaks of ZnO and MgO, r²SCAN's with a whole hole were 1.0 eV off on average, or 30% of the peaks' spacing, which misses our bar of 15%. That matched different peaks of MgO, so after seeing the spectra we set the scale here on ZnO alone. On it the miss is 0.5 eV (15%) with a whole hole in either functional, which is no fresh test. Half a hole does as well on the oxides, but gives no separate first peak in the hydroxide. The heights weren't checked, and we found no measured spectrum of a film like these or of a defect.", "series": "O K edges: added H atoms in amorphous Ga₂O₃", "cell": {"name": "cell 2, site 114", "atoms_with_no_defect": "Ga72 O108", "side_Å": 12.88, "film's_density_g/cm³": 5.26}, "charge": "+1", "hydrogen_is": "a hydroxyl", "atoms_within_4_Å_of_the_defect_or_described_below,_by_their_numbers_in_this_cell,_xyz_in_Å": "H 180: 0.00 0.00 0.00; O 76: -0.25 -0.49 0.80; O 165: -1.76 -0.29 -1.36; O 157: 0.82 0.25 -2.10; Ga 63: -1.99 -1.17 0.24; Ga 15: 1.33 -1.19 1.50; O 171: 2.48 0.00 0.48; Ga 57: 0.42 2.00 -1.86; Ga 37: -0.44 -1.10 -2.58; O 98: -0.50 -2.51 -1.41; O 159: -1.33 2.28 -1.57; O 135: 1.60 2.68 -0.55; Ga 28: 2.47 1.83 0.89; O 129: -3.05 -0.10 1.44; O 112: 1.79 -2.83 0.52; O 121: 1.61 -0.23 3.15; O 175: 1.35 2.42 2.24; Ga 47: -3.01 0.93 -1.92; O 137: -2.10 -2.69 1.42; Ga 56: 0.82 -3.61 -0.85; O 114: 0.70 -2.58 2.79; Ga 41: 0.58 1.37 3.69; Ga 42: 3.90 -0.66 -0.51", "O": "atom 76", "is": "a hydroxyl's O", "neighbours_(and_how_many_O_each_metal_has)": "Ga at 1.86 Å (5 O), Ga at 1.95 Å (5 O); H at 0.970 Å", "from_the_defect_Å": 0.97, "in_the_perfect_film": "Ga at 1.78 Å (5 O), Ga at 1.78 Å (4 O)", "moved_from_there_Å": 0.4, "initial-state_shift_in_r²SCAN_eV": 1.09, "of_which_the_change_from_the_perfect_film_eV": 2.17, "absorption_in_the_perfect_film": {"cross-section_in_Mb_at_every_0.5_eV_from_528_eV": {"r²SCAN, whole hole": "0.00 0.00 0.00 0.00 0.00 0.02 0.08 0.18 0.33 0.53 0.67 0.70 0.69 0.65 0.59 0.62 0.81 1.01 1.06 1.16 1.02 0.71 0.57 0.52 0.50 0.46 0.44 0.38 0.32 0.29 0.29 0.29 0.30 0.32 0.37 0.45 0.54 0.54 0.44 0.35 0.34", "r²SCAN, half a hole": "0.00 0.00 0.00 0.00 0.01 0.03 0.08 0.16 0.28 0.41 0.53 0.63 0.69 0.69 0.64 0.65 0.84 0.99 1.08 1.21 1.11 0.95 0.84 0.79 0.74 0.69 0.63 0.55 0.46 0.40 0.38 0.36 0.36 0.39 0.45 0.54 0.60 0.56 0.44 0.41 0.41", "LAK, whole hole": "0.00 0.00 0.00 0.00 0.00 0.03 0.09 0.18 0.33 0.52 0.66 0.71 0.70 0.65 0.62 0.69 0.87 0.98 0.98 1.08 0.95 0.67 0.54 0.48 0.46 0.44 0.42 0.37 0.32 0.30 0.30 0.30 0.31 0.33 0.36 0.45 0.53 0.52 0.41 0.33 0.33"}, "peaks_in_eV_(and_Mb)": {"r²SCAN, whole hole": "533.5 (0.70), 537.5 (1.16), 546.3 (0.56)", "r²SCAN, half a hole": "534.2 (0.70), 537.5 (1.21), 546.1 (0.61)", "LAK, whole hole": "533.7 (0.71), 537.5 (1.08), 546.2 (0.54)"}, "edge_eV": {"r²SCAN, whole hole": 531.76, "r²SCAN, half a hole": 531.89, "LAK, whole hole": 531.77}, "mean_energy_eV": {"r²SCAN, whole hole": 538.74, "r²SCAN, half a hole": 539.13, "LAK, whole hole": 538.68}}, "absorption_with_the_defect": {"cross-section_in_Mb_at_every_0.5_eV_from_528_eV": {"r²SCAN, whole hole": "0.00 0.00 0.00 0.00 0.00 0.00 0.00 0.00 0.00 0.00 0.01 0.04 0.11 0.25 0.57 1.11 1.54 1.44 1.08 0.92 1.08 1.20 1.16 1.07 0.97 0.86 0.67 0.55 0.52 0.51 0.49 0.46 0.47 0.42 0.37 0.36 0.34 0.36 0.39 0.37 0.39", "r²SCAN, half a hole": "0.00 0.00 0.00 0.00 0.00 0.00 0.00 0.00 0.00 0.00 0.01 0.03 0.07 0.15 0.27 0.41 0.61 0.92 1.13 1.00 0.96 1.21 1.39 1.35 1.31 1.23 1.05 0.94 0.86 0.76 0.67 0.67 0.65 0.58 0.52 0.47 0.44 0.47 0.46 0.46 0.48", "LAK, whole hole": "0.00 0.00 0.00 0.00 0.00 0.00 0.00 0.00 0.00 0.00 0.01 0.05 0.13 0.28 0.61 1.14 1.51 1.35 1.05 0.91 1.07 1.19 1.11 1.02 0.94 0.83 0.66 0.52 0.49 0.48 0.47 0.45 0.45 0.42 0.37 0.37 0.38 0.39 0.39 0.36 0.36"}, "peaks_in_eV_(and_Mb)": {"r²SCAN, whole hole": "536.1 (1.56), 538.5 (1.20)", "r²SCAN, half a hole": "537.0 (1.13), 539.1 (1.39)", "LAK, whole hole": "536.0 (1.51), 538.5 (1.19)"}, "edge_eV": {"r²SCAN, whole hole": 534.49, "r²SCAN, half a hole": 534.94, "LAK, whole hole": 534.42}, "mean_energy_eV": {"r²SCAN, whole hole": 539.69, "r²SCAN, half a hole": 540.65, "LAK, whole hole": 539.68}}, "change_from_the_perfect_film_eV": {"edge": {"r²SCAN, whole hole": 2.73, "r²SCAN, half a hole": 3.05, "LAK, whole hole": 2.65}, "mean energy": {"r²SCAN, whole hole": 0.95, "r²SCAN, half a hole": 1.52, "LAK, whole hole": 0.99}}, "run_times": ["r²SCAN ground state, with core levels and field gradients, in VASP, 2 runs (180 to 181 atoms): 594 to 606 s each on 16 vCPUs (AMD EPYC, Intel Xeon).", "r²SCAN single point with a core hole, and its absorption at that density, in VASP, 2 runs (180 to 181 atoms): 1,724 to 2,750 s each on 16 vCPUs (AMD EPYC, Intel Xeon).", "r²SCAN single point with half a core hole, and its absorption at that density, in VASP, 2 runs (180 to 181 atoms): 1,546 to 2,530 s each on 16 vCPUs (AMD EPYC, Intel Xeon).", "LAK single point with a core hole, and its absorption at that density, in VASP, 2 runs (180 to 181 atoms): 2,101 to 2,453 s each on 16 vCPUs (AMD EPYC).", "LAK ground state, with core levels and field gradients, in VASP, 2 runs (180 to 181 atoms): 872 to 1,126 s each on 16 vCPUs (AMD EPYC)."]}